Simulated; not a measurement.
{"material": "amorphous Sc₀.₇Hf₀.₃O₁N₀.₄₃ on 4H-SiC", "family": "amorphous insulators on GaN and silicon carbide", "design": {"channel": "4H-SiC", "host": "Sc", "guest": "Hf", "share": 0.3, "nitrogen": 0.3}, "what": "one periodic stack of partly crystallised Sc₀.₇Hf₀.₃O₁N₀.₄₃ and 4H-SiC(0001), with two interfaces", "formula": "Hf12Sc28C120H24N20O48Si120", "method": "Quenched from the melt with the learned potential PET-MAD, and partly relaxed in r²SCAN with the channel's inner planes held. The barriers use this stack's line-up, HSE06 edges for the channel, and dielectric-dependent PBE0 edges for the vibrating glass. The channel is two mirrored halves, whose backs are capped with hydrogen and face each other across a gap.", "check_against_measurements": {"summary": "Barriers for holes were compared with 18 photoemission values from three groups, mostly of simple oxides on GaN. A change of insulator within one group's values was 0.63 eV off, against 1.03 eV for predicting no change, but among the metal oxides alone it was hardly better than predicting no change. Barriers for electrons failed the same check (1.6 eV off, no better than no change), and oxynitrides, the interface's own dipole and the other properties are unchecked.", "properties": {"barrier for holes": {"bar": "missed, with an error in a change of 0.63 eV, where 0.5 was allowed and predicting no change gives 1.03", "least_change_taken_as_resolved": "0.65 eV"}}, "failed": {"barrier for electrons": "an error in a change of 1.63 eV, against a bar of 0.50 and 1.60 for predicting no change"}}, "known_limit": "Against 12 measured cases on GaN and SiC, ten of this method's conduction edges were within about 0.8 eV, as often high as low. MgO's was about 3 eV too low, and that of an oxide of Al and Ti 1.5 eV too high. So a change in the barrier for electrons between insulators was no better than predicting none.", "caveats": ["By our own rule, a cell is partly crystallised if its cations' strongest Bragg peak is over half a perfect crystal's. Glassy ones have 0.15 to 0.4 of it, and some lie between.", "The hybrid's gaps of these glasses can miss those of real films by about 2 eV either way. Silica's is 9.9 eV against a measured 8.9 (Afanas'ev and Stesmans, 2000), and MgO's barriers on GaN are 2.3 eV for holes and 0.1 for electrons, against a measured 1.2 and 2.8 (Supardan and colleagues, 2019)."], "quench_ps": 13.8, "partly_crystallised": true, "strongest_bragg_peak_of_the_cations": 0.527, "barriers_ev": {"electrons": -0.473, "holes": 1.562}, "r2scan_gap_at_one_k_point_ev": 1.717, "largest_force_left_ev_angstrom": 0.087, "structure_from_learned_potential": {"lattice_angstrom": [[9.228, 5.328, 0.0], [-9.228, 5.328, 0.0], [0.0, 0.0, 43.72]], "sites_fractional": [["Si", 0.0065, 0.5024, 0.6282], ["Si", 0.1716, 0.8384, 0.6276], ["Si", 0.9994, 0.002, 0.6288], ["Si", 0.1718, 0.3331, 0.6264], ["Si", 0.337, 0.6678, 0.6249], ["Si", 0.3383, 0.1677, 0.6272], ["Si", 0.5024, 0.5028, 0.6301], ["Si", 0.6669, 0.8335, 0.624], ["Si", 0.5038, 0.002, 0.6268], ["Si", 0.6708, 0.3367, 0.6267], ["Si", 0.8396, 0.6737, 0.6302], ["Si", 0.8369, 0.1715, 0.6249], ["C", 0.1694, 0.6692, 0.6129], ["C", 0.3376, 0.0022, 0.6125], ["C", 0.1689, 0.1645, 0.6129], ["C", 0.3375, 0.5016, 0.6123], ["C", 0.5012, 0.8353, 0.6114], ["C", 0.5034, 0.337, 0.6134], ["C", 0.6696, 0.6666, 0.6135], ["C", 0.8348, 0.0025, 0.6121], ["C", 0.6692, 0.1697, 0.6121], ["C", 0.8386, 0.504, 0.6141], ["C", 0.0036, 0.8374, 0.6135], ["C", 0.0044, 0.3366, 0.6122], ["Si", 0.1664, 0.6668, 0.5694], ["Si", 0.3336, 0.0004, 0.5694], ["Si", 0.1669, 0.1655, 0.5697], ["Si", 0.3345, 0.5001, 0.5694], ["Si", 0.4998, 0.8336, 0.5686], ["Si", 0.5004, 0.3344, 0.5698], ["Si", 0.6672, 0.6658, 0.5699], ["Si", 0.8342, 0.0005, 0.569], ["Si", 0.6668, 0.1673, 0.569], ["Si", 0.8345, 0.5011, 0.5701], ["Si", 0.0005, 0.8342, 0.5701], ["Si", 0.0008, 0.3344, 0.5692], ["C", 0.1667, 0.5, 0.5549], ["C", 0.3333, 0.8333, 0.5549], ["C", 0.1667, 1.0, 0.5549], ["C", 0.3333, 0.3333, 0.5549], ["C", 0.5, 0.6667, 0.5549], ["C", 0.5, 0.1667, 0.5549], ["C", 0.6667, 0.5, 0.5549], ["C", 0.8333, 0.8333, 0.5549], ["C", 0.6667, 1.0, 0.5549], ["C", 0.8333, 0.3333, 0.5549], ["C", 0.0, 0.6667, 0.5549], ["C", 0.0, 0.1667, 0.5549], ["Si", 0.1667, 0.5, 0.5116], ["Si", 0.3333, 0.8333, 0.5116], ["Si", 0.1667, 1.0, 0.5116], ["Si", 0.3333, 0.3333, 0.5116], ["Si", 0.5, 0.6667, 0.5116], ["Si", 0.5, 0.1667, 0.5116], ["Si", 0.6667, 0.5, 0.5116], ["Si", 0.8333, 0.8333, 0.5116], ["Si", 0.6667, 1.0, 0.5116], ["Si", 0.8333, 0.3333, 0.5116], ["Si", 0.0, 0.6667, 0.5116], ["Si", 0.0, 0.1667, 0.5116], ["C", 0.1667, 0.6667, 0.4972], ["C", 0.3333, 0.0, 0.4972], ["C", 0.1667, 0.1667, 0.4972], ["C", 0.3333, 0.5, 0.4972], ["C", 0.5, 0.8333, 0.4972], ["C", 0.5, 0.3333, 0.4972], ["C", 0.6667, 0.6667, 0.4972], ["C", 0.8333, 0.0, 0.4972], ["C", 0.6667, 0.1667, 0.4972], ["C", 0.8333, 0.5, 0.4972], ["C", 0.0, 0.8333, 0.4972], ["C", 0.0, 0.3333, 0.4972], ["Si", 0.1667, 0.6667, 0.454], ["Si", 0.3333, 0.0, 0.454], ["Si", 0.1667, 0.1667, 0.454], ["Si", 0.3333, 0.5, 0.454], ["Si", 0.5, 0.8333, 0.454], ["Si", 0.5, 0.3333, 0.454], ["Si", 0.6667, 0.6667, 0.454], ["Si", 0.8333, 0.0, 0.454], ["Si", 0.6667, 0.1667, 0.454], ["Si", 0.8333, 0.5, 0.454], ["Si", 0.0, 0.8333, 0.454], ["Si", 0.0, 0.3333, 0.454], ["C", 1.0, 0.5, 0.4398], ["C", 0.1667, 0.8333, 0.4398], ["C", 0.0, 0.0, 0.4398], ["C", 0.1667, 0.3333, 0.4398], ["C", 0.3333, 0.6667, 0.4398], ["C", 0.3333, 0.1667, 0.4398], ["C", 0.5, 0.5, 0.4398], ["C", 0.6667, 0.8333, 0.4398], ["C", 0.5, 1.0, 0.4398], ["C", 0.6667, 0.3333, 0.4398], ["C", 0.8333, 0.6667, 0.4398], ["C", 0.8333, 0.1667, 0.4398], ["Si", 1.0, 0.5, 0.3964], ["Si", 0.1667, 0.8333, 0.3964], ["Si", 0.0, 0.0, 0.3964], ["Si", 0.1667, 0.3333, 0.3964], ["Si", 0.3333, 0.6667, 0.3964], ["Si", 0.3333, 0.1667, 0.3964], ["Si", 0.5, 0.5, 0.3964], ["Si", 0.6667, 0.8333, 0.3964], ["Si", 0.5, 1.0, 0.3964], ["Si", 0.6667, 0.3333, 0.3964], ["Si", 0.8333, 0.6667, 0.3964], ["Si", 0.8333, 0.1667, 0.3964], ["C", 0.1667, 0.6667, 0.382], ["C", 0.3333, 0.0, 0.382], ["C", 0.1667, 0.1667, 0.382], ["C", 0.3333, 0.5, 0.382], ["C", 0.5, 0.8333, 0.382], ["C", 0.5, 0.3333, 0.382], ["C", 0.6667, 0.6667, 0.382], ["C", 0.8333, 0.0, 0.382], ["C", 0.6667, 0.1667, 0.382], ["C", 0.8333, 0.5, 0.382], ["C", 0.0, 0.8333, 0.382], ["C", 0.0, 0.3333, 0.382], ["H", 0.1667, 0.6667, 0.3575], ["H", 0.3333, 0.0, 0.3575], ["H", 0.1667, 0.1667, 0.3575], ["H", 0.3333, 0.5, 0.3575], ["H", 0.5, 0.8333, 0.3575], ["H", 0.5, 0.3333, 0.3575], ["H", 0.6667, 0.6667, 0.3575], ["H", 0.8333, 0.0, 0.3575], ["H", 0.6667, 0.1667, 0.3575], ["H", 0.8333, 0.5, 0.3575], ["H", 0.0, 0.8333, 0.3575], ["H", 0.0, 0.3333, 0.3575], ["Si", 0.9972, 0.5015, 0.9992], ["Si", 0.1605, 0.8363, 0.9992], ["Si", 0.9933, 0.002, 1.0], ["Si", 0.1662, 0.3341, 0.0004], ["Si", 0.3304, 0.6664, 0.9989], ["Si", 0.3342, 0.1662, 0.9996], ["Si", 0.4989, 0.4987, 0.9989], ["Si", 0.6627, 0.8336, 0.9997], ["Si", 0.4968, 0.9985, 0.0002], ["Si", 0.6643, 0.3331, 0.9992], ["Si", 0.8327, 0.67, 0.9991], ["Si", 0.8341, 0.1725, 0.0009], ["C", 0.1642, 0.6697, 0.0135], ["C", 0.3306, 0.999, 0.0142], ["C", 0.1655, 0.166, 0.0137], ["C", 0.333, 0.5009, 0.0142], ["C", 0.4971, 0.8328, 0.0142], ["C", 0.4989, 0.333, 0.0143], ["C", 0.665, 0.6679, 0.0137], ["C", 0.8284, 0.0013, 0.0146], ["C", 0.6636, 0.167, 0.014], ["C", 0.8304, 0.5006, 0.0136], ["C", 0.9968, 0.8362, 0.0141], ["C", 0.0009, 0.3367, 0.0148], ["Si", 0.1663, 0.6673, 0.057], ["Si", 0.3328, 0.9996, 0.0575], ["Si", 0.1667, 0.1666, 0.0573], ["Si", 0.3334, 0.5003, 0.0573], ["Si", 0.4995, 0.8331, 0.0574], ["Si", 0.5, 0.3334, 0.0573], ["Si", 0.6663, 0.6668, 0.0571], ["Si", 0.8323, 0.9999, 0.0576], ["Si", 0.6659, 0.1668, 0.0574], ["Si", 0.8327, 0.5001, 0.0571], ["Si", 0.9995, 0.8336, 0.0574], ["Si", 0.0005, 0.3343, 0.0576], ["C", 0.1667, 0.5, 0.0719], ["C", 0.3333, 0.8333, 0.0719], ["C", 0.1667, 1.0, 0.0719], ["C", 0.3333, 0.3333, 0.0719], ["C", 0.5, 0.6667, 0.0719], ["C", 0.5, 0.1667, 0.0719], ["C", 0.6667, 0.5, 0.0719], ["C", 0.8333, 0.8333, 0.0719], ["C", 0.6667, 1.0, 0.0719], ["C", 0.8333, 0.3333, 0.0719], ["C", 0.0, 0.6667, 0.0719], ["C", 0.0, 0.1667, 0.0719], ["Si", 0.1667, 0.5, 0.1152], ["Si", 0.3333, 0.8333, 0.1152], ["Si", 0.1667, 1.0, 0.1152], ["Si", 0.3333, 0.3333, 0.1152], ["Si", 0.5, 0.6667, 0.1152], ["Si", 0.5, 0.1667, 0.1152], ["Si", 0.6667, 0.5, 0.1152], ["Si", 0.8333, 0.8333, 0.1152], ["Si", 0.6667, 1.0, 0.1152], ["Si", 0.8333, 0.3333, 0.1152], ["Si", 0.0, 0.6667, 0.1152], ["Si", 0.0, 0.1667, 0.1152], ["C", 0.1667, 0.6667, 0.1296], ["C", 0.3333, 0.0, 0.1296], ["C", 0.1667, 0.1667, 0.1296], ["C", 0.3333, 0.5, 0.1296], ["C", 0.5, 0.8333, 0.1296], ["C", 0.5, 0.3333, 0.1296], ["C", 0.6667, 0.6667, 0.1296], ["C", 0.8333, 0.0, 0.1296], ["C", 0.6667, 0.1667, 0.1296], ["C", 0.8333, 0.5, 0.1296], ["C", 0.0, 0.8333, 0.1296], ["C", 0.0, 0.3333, 0.1296], ["Si", 0.1667, 0.6667, 0.1728], ["Si", 0.3333, 0.0, 0.1728], ["Si", 0.1667, 0.1667, 0.1728], ["Si", 0.3333, 0.5, 0.1728], ["Si", 0.5, 0.8333, 0.1728], ["Si", 0.5, 0.3333, 0.1728], ["Si", 0.6667, 0.6667, 0.1728], ["Si", 0.8333, 0.0, 0.1728], ["Si", 0.6667, 0.1667, 0.1728], ["Si", 0.8333, 0.5, 0.1728], ["Si", 0.0, 0.8333, 0.1728], ["Si", 0.0, 0.3333, 0.1728], ["C", 1.0, 0.5, 0.187], ["C", 0.1667, 0.8333, 0.187], ["C", 0.0, 0.0, 0.187], ["C", 0.1667, 0.3333, 0.187], ["C", 0.3333, 0.6667, 0.187], ["C", 0.3333, 0.1667, 0.187], ["C", 0.5, 0.5, 0.187], ["C", 0.6667, 0.8333, 0.187], ["C", 0.5, 1.0, 0.187], ["C", 0.6667, 0.3333, 0.187], ["C", 0.8333, 0.6667, 0.187], ["C", 0.8333, 0.1667, 0.187], ["Si", 1.0, 0.5, 0.2304], ["Si", 0.1667, 0.8333, 0.2304], ["Si", 0.0, 0.0, 0.2304], ["Si", 0.1667, 0.3333, 0.2304], ["Si", 0.3333, 0.6667, 0.2304], ["Si", 0.3333, 0.1667, 0.2304], ["Si", 0.5, 0.5, 0.2304], ["Si", 0.6667, 0.8333, 0.2304], ["Si", 0.5, 1.0, 0.2304], ["Si", 0.6667, 0.3333, 0.2304], ["Si", 0.8333, 0.6667, 0.2304], ["Si", 0.8333, 0.1667, 0.2304], ["C", 0.1667, 0.6667, 0.2448], ["C", 0.3333, 0.0, 0.2448], ["C", 0.1667, 0.1667, 0.2448], ["C", 0.3333, 0.5, 0.2448], ["C", 0.5, 0.8333, 0.2448], ["C", 0.5, 0.3333, 0.2448], ["C", 0.6667, 0.6667, 0.2448], ["C", 0.8333, 0.0, 0.2448], ["C", 0.6667, 0.1667, 0.2448], ["C", 0.8333, 0.5, 0.2448], ["C", 0.0, 0.8333, 0.2448], ["C", 0.0, 0.3333, 0.2448], ["H", 0.1667, 0.6667, 0.2693], ["H", 0.3333, 0.0, 0.2693], ["H", 0.1667, 0.1667, 0.2693], ["H", 0.3333, 0.5, 0.2693], ["H", 0.5, 0.8333, 0.2693], ["H", 0.5, 0.3333, 0.2693], ["H", 0.6667, 0.6667, 0.2693], ["H", 0.8333, 0.0, 0.2693], ["H", 0.6667, 0.1667, 0.2693], ["H", 0.8333, 0.5, 0.2693], ["H", 0.0, 0.8333, 0.2693], ["H", 0.0, 0.3333, 0.2693], ["O", 0.3177, 0.4899, 0.9097], ["Sc", 0.6334, 0.4109, 0.7542], ["Sc", 0.3288, 0.1344, 0.8741], ["Sc", 0.1452, 0.4851, 0.9379], ["Hf", 0.1865, 0.6853, 0.6896], ["Hf", 0.8271, 0.3236, 0.8908], ["O", 0.9729, 0.0032, 0.9629], ["Hf", 0.7396, 0.8082, 0.759], ["O", 0.1557, 0.8503, 0.9609], ["O", 0.7093, 0.638, 0.8424], ["O", 0.9849, 0.8049, 0.888], ["Sc", 0.5231, 0.1651, 0.6899], ["Sc", 0.7753, 0.0234, 0.9374], ["O", 0.839, 0.1837, 0.9639], ["N", 0.3953, 0.4918, 0.8506], ["O", 0.841, 0.1753, 0.6633], ["O", 0.1039, 0.3284, 0.7812], ["N", 0.2231, 0.1519, 0.7851], ["N", 0.754, 0.6325, 0.75], ["O", 0.1711, 0.3354, 0.9627], ["Sc", 0.4821, 0.8742, 0.7506], ["N", 0.5035, 0.4928, 0.9597], ["O", 0.475, 0.3011, 0.9066], ["O", 0.652, 0.8444, 0.7215], ["O", 0.125, 0.586, 0.7809], ["N", 0.5977, 0.8326, 0.7873], ["O", 0.5131, 0.0115, 0.664], ["O", 0.8816, 0.9839, 0.9044], ["O", 0.5114, 0.2838, 0.8466], ["O", 0.3582, 0.1735, 0.6652], ["Hf", 0.059, 0.138, 0.7536], ["N", 0.9753, 0.9969, 0.6684], ["O", 0.6748, 0.3334, 0.6651], ["Hf", 0.2328, 0.5277, 0.8701], ["O", 0.837, 0.674, 0.9617], ["N", 0.0189, 0.5034, 0.6691], ["Hf", 0.7563, 0.0045, 0.8147], ["O", 0.4868, 0.9935, 0.9619], ["N", 0.4922, 0.5063, 0.6699], ["O", 0.0644, 0.6183, 0.8438], ["O", 0.1942, 0.6556, 0.9039], ["O", 0.1042, 0.3644, 0.84], ["O", 0.7662, 0.4674, 0.8965], ["Sc", 0.8396, 0.5126, 0.6893], ["Sc", 0.263, 0.3321, 0.8166], ["Sc", 0.9422, 0.6353, 0.7632], ["O", 0.9989, 0.4996, 0.962], ["N", 0.81, 0.1946, 0.7923], ["Sc", 0.1574, 0.7897, 0.8773], ["O", 0.0278, 0.3508, 0.8975], ["O", 0.5581, 0.0609, 0.7297], ["N", 0.1826, 0.8425, 0.6672], ["O", 0.7663, 0.373, 0.728], ["O", 0.2247, 0.9305, 0.8391], ["N", 0.3293, 0.6668, 0.9596], ["Hf", 0.2491, 0.5129, 0.7585], ["O", 0.529, 0.2259, 0.7792], ["O", 0.1888, 0.1635, 0.8454], ["Sc", 0.6957, 0.516, 0.9365], ["O", 0.0336, 0.6777, 0.7194], ["Sc", 0.042, 0.1592, 0.8774], ["Sc", 0.5183, 0.1559, 0.9319], ["N", 0.8523, 0.6826, 0.6691], ["Sc", 0.0729, 0.9889, 0.8158], ["Hf", 0.3353, 0.0977, 0.7574], ["Sc", 0.5316, 0.9621, 0.8724], ["Hf", 0.8098, 0.0023, 0.6879], ["Sc", 0.7631, 0.1988, 0.7465], ["O", 0.1444, 0.0317, 0.7289], ["O", 0.3452, 0.1655, 0.962], ["Sc", 0.6393, 0.2485, 0.8177], ["O", 0.4482, 0.2636, 0.7251], ["N", 0.1768, 0.1343, 0.9055], ["Hf", 0.4996, 0.6795, 0.8264], ["O", 0.6443, 0.6446, 0.9043], ["O", 0.3247, 0.9026, 0.7728], ["Sc", 0.7936, 0.8076, 0.8759], ["O", 0.0134, 0.7675, 0.8012], ["O", 0.9119, 0.9991, 0.8428], ["N", 0.3443, 0.725, 0.8412], ["N", 0.1767, 0.3241, 0.6645], ["Sc", 0.4953, 0.6461, 0.9364], ["O", 0.6542, 0.8363, 0.9613], ["Sc", 0.5056, 0.6808, 0.6889], ["Sc", 0.032, 0.3237, 0.6899], ["Sc", 0.0276, 0.8593, 0.6915], ["Sc", 0.3145, 0.3045, 0.9344], ["Sc", 0.5617, 0.465, 0.8717], ["O", 0.6364, 0.8486, 0.8551], ["Sc", 0.3315, 0.3226, 0.6906], ["O", 0.3403, 0.688, 0.7265], ["O", 0.3945, 0.5274, 0.7873], ["O", 0.8293, 0.3477, 0.846], ["Sc", 0.8677, 0.5933, 0.8314], ["O", 0.5987, 0.0536, 0.833], ["O", 0.6588, 0.3286, 0.9609], ["Hf", 0.2202, 0.7752, 0.8117], ["O", 0.6532, 0.8358, 0.6619], ["N", 0.6769, 0.1198, 0.9041], ["N", 0.9042, 0.1503, 0.7239], ["N", 0.3571, 0.9684, 0.8988], ["Hf", 0.9694, 0.3884, 0.8079], ["N", 0.8178, 0.4648, 0.7936], ["O", 0.2096, 0.3718, 0.7249], ["Sc", 0.0474, 0.9453, 0.9277], ["N", 0.9089, 0.9752, 0.7806], ["O", 0.3449, 0.677, 0.6633], ["Sc", 0.3047, 0.8263, 0.9385]]}, "structure_after_r2scan": {"lattice_angstrom": [[9.228, 5.328, 0.0], [-9.228, 5.328, 0.0], [0.0, 0.0, 43.72]], "sites_fractional": [["Si", 0.0048, 0.4992, 0.6283], ["Si", 0.1715, 0.836, 0.6277], ["Si", 0.9988, 0.9997, 0.6288], ["Si", 0.1711, 0.3316, 0.6265], ["Si", 0.3361, 0.6664, 0.6248], ["Si", 0.3379, 0.1657, 0.627], ["Si", 0.5009, 0.5002, 0.6297], ["Si", 0.6649, 0.8311, 0.6239], ["Si", 0.5033, 0.0006, 0.6265], ["Si", 0.6694, 0.3345, 0.6266], ["Si", 0.8379, 0.6711, 0.6302], ["Si", 0.835, 0.1686, 0.6249], ["C", 0.1684, 0.6669, 0.6129], ["C", 0.3368, 0.0003, 0.6125], ["C", 0.1686, 0.1632, 0.6131], ["C", 0.3364, 0.5002, 0.6123], ["C", 0.5003, 0.8339, 0.6113], ["C", 0.5026, 0.335, 0.6133], ["C", 0.6687, 0.6652, 0.6134], ["C", 0.8335, 0.0003, 0.6122], ["C", 0.6687, 0.1683, 0.6121], ["C", 0.8373, 0.5019, 0.6142], ["C", 0.003, 0.8353, 0.6137], ["C", 0.0031, 0.3338, 0.6124], ["Si", 0.1663, 0.6663, 0.5694], ["Si", 0.3335, 1.0, 0.5693], ["Si", 0.1668, 0.1652, 0.5697], ["Si", 0.3342, 0.4998, 0.5693], ["Si", 0.4996, 0.8335, 0.5686], ["Si", 0.5003, 0.3341, 0.5697], ["Si", 0.6669, 0.6654, 0.5698], ["Si", 0.8338, 0.0, 0.569], ["Si", 0.6668, 0.167, 0.569], ["Si", 0.8343, 0.5007, 0.5701], ["Si", 0.0005, 0.8339, 0.5701], ["Si", 0.0006, 0.3339, 0.5692], ["C", 0.1667, 0.5, 0.5549], ["C", 0.3333, 0.8333, 0.5549], ["C", 0.1667, 1.0, 0.5549], ["C", 0.3333, 0.3333, 0.5549], ["C", 0.5, 0.6667, 0.5549], ["C", 0.5, 0.1667, 0.5549], ["C", 0.6667, 0.5, 0.5549], ["C", 0.8333, 0.8333, 0.5549], ["C", 0.6667, 1.0, 0.5549], ["C", 0.8333, 0.3333, 0.5549], ["C", 0.0, 0.6667, 0.5549], ["C", 0.0, 0.1667, 0.5549], ["Si", 0.1667, 0.5, 0.5116], ["Si", 0.3333, 0.8333, 0.5116], ["Si", 0.1667, 1.0, 0.5116], ["Si", 0.3333, 0.3333, 0.5116], ["Si", 0.5, 0.6667, 0.5116], ["Si", 0.5, 0.1667, 0.5116], ["Si", 0.6667, 0.5, 0.5116], ["Si", 0.8333, 0.8333, 0.5116], ["Si", 0.6667, 1.0, 0.5116], ["Si", 0.8333, 0.3333, 0.5116], ["Si", 0.0, 0.6667, 0.5116], ["Si", 0.0, 0.1667, 0.5116], ["C", 0.1667, 0.6667, 0.4972], ["C", 0.3333, 0.0, 0.4972], ["C", 0.1667, 0.1667, 0.4972], ["C", 0.3333, 0.5, 0.4972], ["C", 0.5, 0.8333, 0.4972], ["C", 0.5, 0.3333, 0.4972], ["C", 0.6667, 0.6667, 0.4972], ["C", 0.8333, 0.0, 0.4972], ["C", 0.6667, 0.1667, 0.4972], ["C", 0.8333, 0.5, 0.4972], ["C", 0.0, 0.8333, 0.4972], ["C", 0.0, 0.3333, 0.4972], ["Si", 0.1667, 0.6667, 0.454], ["Si", 0.3333, 0.0, 0.454], ["Si", 0.1667, 0.1667, 0.454], ["Si", 0.3333, 0.5, 0.454], ["Si", 0.5, 0.8333, 0.454], ["Si", 0.5, 0.3333, 0.454], ["Si", 0.6667, 0.6667, 0.454], ["Si", 0.8333, 0.0, 0.454], ["Si", 0.6667, 0.1667, 0.454], ["Si", 0.8333, 0.5, 0.454], ["Si", 0.0, 0.8333, 0.454], ["Si", 0.0, 0.3333, 0.454], ["C", 1.0, 0.5, 0.4398], ["C", 0.1667, 0.8333, 0.4398], ["C", 0.0, 0.0, 0.4398], ["C", 0.1667, 0.3333, 0.4398], ["C", 0.3333, 0.6667, 0.4398], ["C", 0.3333, 0.1667, 0.4398], ["C", 0.5, 0.5, 0.4398], ["C", 0.6667, 0.8333, 0.4398], ["C", 0.5, 1.0, 0.4398], ["C", 0.6667, 0.3333, 0.4398], ["C", 0.8333, 0.6667, 0.4398], ["C", 0.8333, 0.1667, 0.4398], ["Si", 1.0, 0.5, 0.3964], ["Si", 0.1667, 0.8333, 0.3964], ["Si", 0.0, 0.0, 0.3964], ["Si", 0.1667, 0.3333, 0.3964], ["Si", 0.3333, 0.6667, 0.3964], ["Si", 0.3333, 0.1667, 0.3964], ["Si", 0.5, 0.5, 0.3964], ["Si", 0.6667, 0.8333, 0.3964], ["Si", 0.5, 1.0, 0.3964], ["Si", 0.6667, 0.3333, 0.3964], ["Si", 0.8333, 0.6667, 0.3964], ["Si", 0.8333, 0.1667, 0.3964], ["C", 0.1667, 0.6667, 0.382], ["C", 0.3333, 0.0, 0.382], ["C", 0.1667, 0.1667, 0.382], ["C", 0.3333, 0.5, 0.382], ["C", 0.5, 0.8333, 0.382], ["C", 0.5, 0.3333, 0.382], ["C", 0.6667, 0.6667, 0.382], ["C", 0.8333, 0.0, 0.382], ["C", 0.6667, 0.1667, 0.382], ["C", 0.8333, 0.5, 0.382], ["C", 0.0, 0.8333, 0.382], ["C", 0.0, 0.3333, 0.382], ["H", 0.1667, 0.6667, 0.3575], ["H", 0.3333, 0.0, 0.3575], ["H", 0.1667, 0.1667, 0.3575], ["H", 0.3333, 0.5, 0.3575], ["H", 0.5, 0.8333, 0.3575], ["H", 0.5, 0.3333, 0.3575], ["H", 0.6667, 0.6667, 0.3575], ["H", 0.8333, 0.0, 0.3575], ["H", 0.6667, 0.1667, 0.3575], ["H", 0.8333, 0.5, 0.3575], ["H", 0.0, 0.8333, 0.3575], ["H", 0.0, 0.3333, 0.3575], ["Si", 0.9972, 0.4999, 0.9992], ["Si", 0.1604, 0.8349, 0.9995], ["Si", 0.9929, 0.0004, 0.0], ["Si", 0.1657, 0.3317, 0.0006], ["Si", 0.3303, 0.6643, 0.9991], ["Si", 0.3337, 0.1644, 0.9999], ["Si", 0.4987, 0.4967, 0.9991], ["Si", 0.662, 0.8317, 0.9999], ["Si", 0.4956, 0.9964, 0.0006], ["Si", 0.6638, 0.331, 0.9994], ["Si", 0.8324, 0.6682, 0.9992], ["Si", 0.8331, 0.1708, 0.0009], ["C", 0.1638, 0.6682, 0.0134], ["C", 0.33, 0.9975, 0.0144], ["C", 0.165, 0.1642, 0.0137], ["C", 0.3324, 0.4989, 0.0142], ["C", 0.4968, 0.8313, 0.0142], ["C", 0.4987, 0.3314, 0.0144], ["C", 0.6649, 0.6665, 0.0137], ["C", 0.8282, 1.0, 0.0145], ["C", 0.663, 0.1652, 0.014], ["C", 0.8304, 0.4992, 0.0134], ["C", 0.9964, 0.8348, 0.014], ["C", 0.0005, 0.3351, 0.0146], ["Si", 0.1662, 0.667, 0.057], ["Si", 0.3326, 0.9993, 0.0576], ["Si", 0.1665, 0.1661, 0.0573], ["Si", 0.3334, 0.4999, 0.0573], ["Si", 0.4993, 0.8327, 0.0575], ["Si", 0.4998, 0.3331, 0.0574], ["Si", 0.6662, 0.6665, 0.0571], ["Si", 0.8321, 0.9996, 0.0576], ["Si", 0.6657, 0.1664, 0.0575], ["Si", 0.8326, 0.4997, 0.0571], ["Si", 0.9994, 0.8334, 0.0574], ["Si", 0.0004, 0.334, 0.0576], ["C", 0.1667, 0.5, 0.0719], ["C", 0.3333, 0.8333, 0.0719], ["C", 0.1667, 1.0, 0.0719], ["C", 0.3333, 0.3333, 0.0719], ["C", 0.5, 0.6667, 0.0719], ["C", 0.5, 0.1667, 0.0719], ["C", 0.6667, 0.5, 0.0719], ["C", 0.8333, 0.8333, 0.0719], ["C", 0.6667, 1.0, 0.0719], ["C", 0.8333, 0.3333, 0.0719], ["C", 0.0, 0.6667, 0.0719], ["C", 0.0, 0.1667, 0.0719], ["Si", 0.1667, 0.5, 0.1152], ["Si", 0.3333, 0.8333, 0.1152], ["Si", 0.1667, 1.0, 0.1152], ["Si", 0.3333, 0.3333, 0.1152], ["Si", 0.5, 0.6667, 0.1152], ["Si", 0.5, 0.1667, 0.1152], ["Si", 0.6667, 0.5, 0.1152], ["Si", 0.8333, 0.8333, 0.1152], ["Si", 0.6667, 1.0, 0.1152], ["Si", 0.8333, 0.3333, 0.1152], ["Si", 0.0, 0.6667, 0.1152], ["Si", 0.0, 0.1667, 0.1152], ["C", 0.1667, 0.6667, 0.1296], ["C", 0.3333, 0.0, 0.1296], ["C", 0.1667, 0.1667, 0.1296], ["C", 0.3333, 0.5, 0.1296], ["C", 0.5, 0.8333, 0.1296], ["C", 0.5, 0.3333, 0.1296], ["C", 0.6667, 0.6667, 0.1296], ["C", 0.8333, 0.0, 0.1296], ["C", 0.6667, 0.1667, 0.1296], ["C", 0.8333, 0.5, 0.1296], ["C", 0.0, 0.8333, 0.1296], ["C", 0.0, 0.3333, 0.1296], ["Si", 0.1667, 0.6667, 0.1728], ["Si", 0.3333, 0.0, 0.1728], ["Si", 0.1667, 0.1667, 0.1728], ["Si", 0.3333, 0.5, 0.1728], ["Si", 0.5, 0.8333, 0.1728], ["Si", 0.5, 0.3333, 0.1728], ["Si", 0.6667, 0.6667, 0.1728], ["Si", 0.8333, 0.0, 0.1728], ["Si", 0.6667, 0.1667, 0.1728], ["Si", 0.8333, 0.5, 0.1728], ["Si", 0.0, 0.8333, 0.1728], ["Si", 0.0, 0.3333, 0.1728], ["C", 1.0, 0.5, 0.187], ["C", 0.1667, 0.8333, 0.187], ["C", 0.0, 0.0, 0.187], ["C", 0.1667, 0.3333, 0.187], ["C", 0.3333, 0.6667, 0.187], ["C", 0.3333, 0.1667, 0.187], ["C", 0.5, 0.5, 0.187], ["C", 0.6667, 0.8333, 0.187], ["C", 0.5, 1.0, 0.187], ["C", 0.6667, 0.3333, 0.187], ["C", 0.8333, 0.6667, 0.187], ["C", 0.8333, 0.1667, 0.187], ["Si", 1.0, 0.5, 0.2304], ["Si", 0.1667, 0.8333, 0.2304], ["Si", 0.0, 0.0, 0.2304], ["Si", 0.1667, 0.3333, 0.2304], ["Si", 0.3333, 0.6667, 0.2304], ["Si", 0.3333, 0.1667, 0.2304], ["Si", 0.5, 0.5, 0.2304], ["Si", 0.6667, 0.8333, 0.2304], ["Si", 0.5, 1.0, 0.2304], ["Si", 0.6667, 0.3333, 0.2304], ["Si", 0.8333, 0.6667, 0.2304], ["Si", 0.8333, 0.1667, 0.2304], ["C", 0.1667, 0.6667, 0.2448], ["C", 0.3333, 0.0, 0.2448], ["C", 0.1667, 0.1667, 0.2448], ["C", 0.3333, 0.5, 0.2448], ["C", 0.5, 0.8333, 0.2448], ["C", 0.5, 0.3333, 0.2448], ["C", 0.6667, 0.6667, 0.2448], ["C", 0.8333, 0.0, 0.2448], ["C", 0.6667, 0.1667, 0.2448], ["C", 0.8333, 0.5, 0.2448], ["C", 0.0, 0.8333, 0.2448], ["C", 0.0, 0.3333, 0.2448], ["H", 0.1667, 0.6667, 0.2693], ["H", 0.3333, 0.0, 0.2693], ["H", 0.1667, 0.1667, 0.2693], ["H", 0.3333, 0.5, 0.2693], ["H", 0.5, 0.8333, 0.2693], ["H", 0.5, 0.3333, 0.2693], ["H", 0.6667, 0.6667, 0.2693], ["H", 0.8333, 0.0, 0.2693], ["H", 0.6667, 0.1667, 0.2693], ["H", 0.8333, 0.5, 0.2693], ["H", 0.0, 0.8333, 0.2693], ["H", 0.0, 0.3333, 0.2693], ["O", 0.3189, 0.4833, 0.9099], ["Sc", 0.6317, 0.3966, 0.7546], ["Sc", 0.3291, 0.1239, 0.8745], ["Sc", 0.1448, 0.4791, 0.9381], ["Hf", 0.1834, 0.6774, 0.6895], ["Hf", 0.8268, 0.3137, 0.8911], ["O", 0.9713, 0.0002, 0.9626], ["Hf", 0.74, 0.7964, 0.7585], ["O", 0.1558, 0.8475, 0.9609], ["O", 0.7086, 0.6246, 0.8425], ["O", 0.9862, 0.7953, 0.8884], ["Sc", 0.5243, 0.1622, 0.6899], ["Sc", 0.7872, 0.0177, 0.9386], ["O", 0.8364, 0.1798, 0.9638], ["N", 0.3932, 0.4765, 0.8508], ["O", 0.8382, 0.1695, 0.6635], ["O", 0.103, 0.3133, 0.7817], ["N", 0.2235, 0.1395, 0.785], ["N", 0.7521, 0.6187, 0.7503], ["O", 0.1712, 0.3309, 0.9627], ["Sc", 0.4784, 0.8589, 0.7506], ["N", 0.5044, 0.4896, 0.9597], ["O", 0.4726, 0.2916, 0.9066], ["O", 0.652, 0.8339, 0.7215], ["O", 0.1228, 0.5699, 0.7807], ["N", 0.5969, 0.8186, 0.7871], ["O", 0.514, 0.0103, 0.6638], ["O", 0.8836, 0.9732, 0.9041], ["O", 0.5126, 0.2724, 0.8465], ["O", 0.3577, 0.1701, 0.6651], ["Hf", 0.0587, 0.1274, 0.7533], ["N", 0.9751, 0.9931, 0.6685], ["O", 0.6733, 0.3313, 0.6649], ["Hf", 0.231, 0.516, 0.8701], ["O", 0.8369, 0.6716, 0.9617], ["N", 0.0162, 0.4976, 0.6691], ["Hf", 0.7538, 0.9895, 0.8148], ["O", 0.4822, 0.9881, 0.9623], ["N", 0.49, 0.5012, 0.6696], ["O", 0.0638, 0.6043, 0.844], ["O", 0.1949, 0.6471, 0.9038], ["O", 0.1031, 0.3505, 0.8401], ["O", 0.7638, 0.4565, 0.8965], ["Sc", 0.8367, 0.5078, 0.6896], ["Sc", 0.2618, 0.3176, 0.817], ["Sc", 0.9416, 0.6248, 0.7634], ["O", 0.0009, 0.498, 0.9619], ["N", 0.8071, 0.1797, 0.7925], ["Sc", 0.1566, 0.7793, 0.8772], ["O", 0.0269, 0.3399, 0.8977], ["O", 0.5511, 0.0453, 0.7296], ["N", 0.1813, 0.8361, 0.6674], ["O", 0.7605, 0.3569, 0.7272], ["O", 0.2235, 0.916, 0.8386], ["N", 0.3297, 0.6618, 0.9596], ["Hf", 0.2471, 0.4964, 0.7588], ["O", 0.5298, 0.2089, 0.7789], ["O", 0.1868, 0.1479, 0.8455], ["Sc", 0.6974, 0.5122, 0.9368], ["O", 0.032, 0.6698, 0.7195], ["Sc", 0.0411, 0.1465, 0.8773], ["Sc", 0.5201, 0.1506, 0.9327], ["N", 0.8506, 0.6785, 0.6693], ["Sc", 0.0714, 0.9744, 0.8157], ["Hf", 0.3342, 0.0843, 0.7572], ["Sc", 0.532, 0.9502, 0.8728], ["Hf", 0.8074, 0.9948, 0.6874], ["Sc", 0.7558, 0.1841, 0.7468], ["O", 0.1427, 0.0179, 0.729], ["O", 0.3447, 0.1625, 0.9622], ["Sc", 0.6378, 0.233, 0.8178], ["O", 0.4452, 0.2541, 0.7255], ["N", 0.1766, 0.1249, 0.9057], ["Hf", 0.4995, 0.6639, 0.8267], ["O", 0.6439, 0.6353, 0.9044], ["O", 0.3215, 0.8865, 0.7728], ["Sc", 0.794, 0.7957, 0.8761], ["O", 0.0104, 0.7516, 0.8017], ["O", 0.9098, 0.9838, 0.8424], ["N", 0.3437, 0.7095, 0.8409], ["N", 0.1756, 0.3223, 0.6648], ["Sc", 0.4962, 0.6422, 0.9364], ["O", 0.6537, 0.8324, 0.9613], ["Sc", 0.5032, 0.6756, 0.6888], ["Sc", 0.0264, 0.3141, 0.6898], ["Sc", 0.0278, 0.8545, 0.6915], ["Sc", 0.3147, 0.2994, 0.9347], ["Sc", 0.5613, 0.452, 0.8721], ["O", 0.6348, 0.8344, 0.8555], ["Sc", 0.33, 0.3166, 0.6904], ["O", 0.3383, 0.6719, 0.7266], ["O", 0.3948, 0.5141, 0.7872], ["O", 0.8292, 0.3355, 0.8462], ["Sc", 0.8652, 0.5768, 0.8316], ["O", 0.5966, 0.0386, 0.833], ["O", 0.6581, 0.3253, 0.961], ["Hf", 0.2187, 0.76, 0.8119], ["O", 0.6498, 0.8306, 0.6617], ["N", 0.6771, 0.11, 0.9039], ["N", 0.9009, 0.1397, 0.7241], ["N", 0.3561, 0.9584, 0.8985], ["Hf", 0.9681, 0.373, 0.8081], ["N", 0.8167, 0.4503, 0.7934], ["O", 0.2053, 0.3528, 0.7257], ["Sc", 0.048, 0.9356, 0.9284], ["N", 0.9089, 0.9618, 0.7804], ["O", 0.3435, 0.674, 0.6632], ["Sc", 0.3033, 0.82, 0.9388]]}, "definitions": "The barrier for holes is the channel's valence edge less the insulator's, and that for electrons is the insulator's conduction edge less the channel's. By our own rule, the glass's valence edge passes over one filled level for every 20 anions, which in oxides usually puts it 0.2 to 0.7 eV under the highest, and with nitrogen can put it further. Its conduction edge passes over up to as many empty levels that are spread over fewer than ten atoms.", "run_times": ["r²SCAN and HSE06 on the channel's crystal (8 atoms): 8 s on 16 vCPUs (Intel Xeon).", "melt, quench and vibrations of the glass with PET-MAD, 6 runs (107 atoms): 1,738 to 2,647 s each on 4 vCPUs (AMD EPYC).", "r²SCAN relaxation of the glass in the DFT code, 6 runs (107 atoms): 257 to 616 s each on 16 vCPUs (Intel Xeon).", "levels of the glass in the DFT code, once with HSE06 and twice with dielectric-dependent PBE0, 6 runs (107 atoms): 509 to 854 s each on 16 vCPUs (Intel Xeon).", "melt and quench of the insulator on the channel with PET-MAD, 10 runs (276 atoms): 766 to 2,178 s each on 16 vCPUs (AMD EPYC, Intel Xeon).", "r²SCAN relaxation of the stack in the DFT code, 10 runs (372 atoms): 337 to 952 s each on 16 vCPUs (Intel Xeon)."]}